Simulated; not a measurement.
{"formula": "YMgZn4", "space_group": "F-43m", "property": "electric field gradients and quadrupole couplings", "method": {"name": "r²SCAN", "program": "dft", "known_error": "In our tests on 74 crystals, 83 quadrupole couplings of various elements lay typically 10% from the measured ones, and within 25% four times in five, though small ones can be far off."}, "notes": ["The gradients are for atoms at rest. Vzz is the tensor's principal value of largest size. A coupling is the size of eQVzz/h, for the isotope's tabulated quadrupole moment Q (Stone, IAEA, INDC(NDS)-0833, 2021)."], "caution": "The crystal's structure or ground state is in some doubt; see the notes after the results.", "values": {"sites": {"Y": {"Vzz_1e21_V_per_m2": 0.0}, "Mg": {"Vzz_1e21_V_per_m2": 0.0}, "Zn": {"Vzz_1e21_V_per_m2": 0.6, "asymmetry": 0.0, "Vzz_axis": "along ⟨111⟩", "isotope": "67Zn", "quadrupole_coupling_size_MHz": 1.78, "highest_NQR_line_MHz": 0.534}}}, "structure": {"cell": {"a": 7.499}, "sites": [["Y", "4a", 0, 0, 0], ["Mg", "4c", 0.25, 0.25, 0.25], ["Zn", "16e", 0.6258, 0.6258, 0.6258]], "relaxed_in": "r²SCAN", "starting_structure": "a calculated one from the Alexandria database"}, "ground_state": {"method": "r²SCAN", "program": "dft", "energy_above_hull_meV_per_atom": 64, "magnetic_order": "none"}, "notes_on_the_results": {"notes": ["Among the atoms of Zn, Vzz lies along 4 different directions.", "The remaining notes are on the crystal's structure and ground state.", "Another structure of this formula, one from Alexandria in space group P6/mmm, lies 63 meV per atom below the crystal."]}, "run_times": {"this_property": ["r²SCAN single point with electric field gradients, 2 runs (6 atoms): 7 s (12×12×12 k-mesh) and 11 s (16×16×16 k-mesh) on 4 vCPUs (AMD EPYC)."]}}